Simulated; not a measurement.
{"formula": "GeSb4S7", "space_group": "P2_1/m", "property": "doping limits", "method": {"name": "r²SCAN+rVV10 supercells of the charged native defects, at one k-point, corrected for their size, and set against HSE06's band edges", "program": "VASP 6.6.1, with our DFT code for the band edges and the permittivity, and pydefect 0.10.1 for the correction", "known_error": "Where two crystals' limits differed by 0.75 eV or more, the one with the lower value had reached the higher measured carrier density in 26 of 26 p-type pairs, mostly against three oxides, and 36 of 47 n-type ones, and in wide gaps the limits can be too hopeful by 0.7 eV or more."}, "notes": ["A limit is the Fermi level at which the first of these native defects costs nothing, and says nothing of whether a dopant dissolves or is shallow.", "The remaining notes are on the crystal's structure and ground state.", "The gap in r²SCAN+rVV10 is typically 20 to 30% too narrow, by our tests."], "caution": "Some of these results are doubtful; see the notes after them.", "structure": {"cell": {"a": 11.343, "b": 3.814, "c": 13.97, "beta": 104.97}, "sites": [["Ge", "2e", 0.1377, 0.25, 0.2924], ["Sb", "2e", 0.4245, 0.25, 0.8759], ["Sb", "2e", 0.555, 0.25, 0.613], ["Sb", "2e", 0.8378, 0.25, 0.0272], ["Sb", "2e", 0.8479, 0.25, 0.4515], ["S", "2e", 0.0099, 0.25, 0.6088], ["S", "2e", 0.026, 0.25, 0.8923], ["S", "2e", 0.261, 0.25, 0.4617], ["S", "2e", 0.3926, 0.25, 0.0434], ["S", "2e", 0.5409, 0.25, 0.3172], ["S", "2e", 0.7386, 0.25, 0.7524], ["S", "2e", 0.7467, 0.25, 0.1744]], "relaxed_in": "r²SCAN+rVV10", "starting_structure": "a guess, made by putting other elements into another crystal's structure, and relaxing or resizing it with learned potentials"}, "values": {"host_band_gap_eV": 1.63, "p_type_limit_above_valence_band_eV": 1.03, "n_type_limit_below_conduction_band_eV": 0.54, "growth_for_these_limits": "the only one that competing phases leave"}, "ground_state": {"method": "r²SCAN+rVV10", "program": "our DFT code", "energy_above_hull_meV_per_atom": 25, "magnetic_order": "none"}, "notes_on_the_results": {"notes": ["The limits are from vacancies of Ge, Sb and S; interstitial Ge, Sb and S; the antisites S on Sb, S on Ge, Sb on Ge, Ge on Sb, Sb on S and Ge on S. Of the sites of Sb and S, only three each were calculated. Net charges are in brackets, with any spin. With its electrons paired, each is taken at its usual charges. Unpaired electrons are tried where one of those states has a level for them. A listed state needn't be the defect's stable one anywhere in the gap, and at a high charge may include carriers that the host traps beside it. The supercell has 72 atoms, and its images lie 11.3 Å apart. There, at one mean-value k-point, away from Γ, VASP relaxed 49 defect structures with PBEsol, and then, with r²SCAN+rVV10, each defect's best at each charge that it held. A relaxation stops, often at its first step in the second functional, once it is predicted to gain under 4 meV more in the first or 8 meV in the second, and that gain is counted. One that runs out of steps may have up to 50 meV left. The size correction (after Kumagai and Oba) uses a static permittivity of 11 to 90 by axis.", "Aligned by the mean electrostatic potential, HSE06's valence-band top lies 0.25 eV below r²SCAN+rVV10's, and its conduction-band bottom 0.16 eV above r²SCAN+rVV10's, whose gap is 1.22 eV with the supercell's settings. These values leave out spin–orbit coupling, which narrows the ground state's gap by 0.03 eV. The chemical potentials are bounded by the crystal's competing phases, calculated in our DFT code with r²SCAN+rVV10 at 0 K. Any lower form of its own formula is ignored. These energies put the crystal 25 meV per atom above its competing phases of other formulas, which is within the functional's error, so it is taken as level with them, which narrows the chemical potentials' range or fixes them.", "p-type limit: 1.03 eV, counted from the valence-band top into the gap. With the Fermi level there, Sb on Ge (+) costs nothing. This is with chemical potentials, counted from the elements at 0 K, of −0.13 eV for Ge, 0.00 eV for Sb and −0.53 eV for S, in equilibrium with elemental Sb, solid GeS₂ from the Materials Project and solid Sb₂S₃ from the Materials Project.", "In that growth, with the Fermi level at the valence-band top, the formation energies, in the order in which the donors would pin it, are −1.03 eV for Sb on Ge (+), −2.47 eV for interstitial Ge (4+), −1.41 eV for interstitial Sb (3+), −1.36 eV for interstitial Ge (3+, spin 1/2), −0.76 eV for interstitial Ge (2+), −0.60 eV for the S vacancy (2+), 0.09 eV for interstitial Sb (2+, spin 1/2), 0.20 eV for Ge on Sb (+), 0.35 eV for the S vacancy (+, spin 1/2), 1.07 eV for S on Ge (2+), 1.66 eV for S on Sb (+) and 1.69 eV for S on Ge (+, spin 1/2). Sb on Ge (+) has 4 S at 2.50 to 3.02 Å, where Ge had 4 S at 2.42 to 3.09 Å.", "n-type limit: 0.54 eV, counted from the conduction-band bottom into the gap. With the Fermi level there, the Ge vacancy (2−) costs nothing. This is in the same growth.", "In that growth, with the Fermi level at the conduction-band bottom, the formation energies, in the order in which the acceptors would pin it, are −1.07 eV for the Ge vacancy (2−), −0.45 eV for Ge on Sb (−), −1.34 eV for the Sb vacancy (3−), −0.08 eV for the S vacancy (2−), 0.05 eV for Ge on S (2−), 0.16 eV for interstitial S (2−), 0.10 eV for Sb on S (−), 0.70 eV for the S vacancy (−, spin 1/2), 0.84 eV for Ge on S (−, spin 1/2) and 1.38 eV for interstitial S (−, spin 1/2). Around the Ge vacancy (2−), its 3 nearest S (at first 2.42 to 2.54 Å away) move about 0.15 Å outwards.", "Interstitial Sb (5+), interstitial Sb (4+), Sb on Ge (3+) and Sb on Ge (2+) are left out, since each doesn't hold that charge here, and takes electrons from the valence band or from distant atoms. Whether a defect holds a charge was tested only in PBEsol or r²SCAN, so a state that is left out might be held with the Fermi level between r²SCAN's band edge and HSE06's. A hole or an electron in a wide orbital that is made of a band's own states is taken to move with that band's edge from r²SCAN to HSE06. The formation energies above include that change, which is 0.25 eV for S on Ge (+, spin 1/2).", "The remaining notes are on the crystal's structure and ground state.", "Learned potentials relaxed some other structures of this formula and put them higher, and DFT didn't calculate them, so one may still be lower."]}, "run_times": {"this_property": ["Our DFT code, r²SCAN single point (24 atoms, 18 k-points): 16 s on 4 vCPUs (AMD EPYC).", "Our DFT code, r²SCAN single point (24 atoms, 72 k-points): 10 s on 16 vCPUs (AMD EPYC).", "Our DFT code, r²SCAN single point with band energies, 3 runs (24 atoms): from 12 s (42 k-points, bands at 4 k-points) to 15 s (18 k-points, bands at 26 k-points) on 16 vCPUs (AMD EPYC), summing to 42 s.", "Our DFT code, HSE06 single point with band energies (24 atoms, 30 k-points, bands at 4 k-points): 5.1 min on 32 vCPUs (AMD EPYC).", "Our DFT code, r²SCAN DFPT Γ-point phonons, permittivity and Born charges with their ground state (24 atoms, 42 k-points, further k-points of its own for the field's response): 3.6 min on 16 vCPUs (AMD EPYC).", "Our DFT code, r²SCAN DFPT Γ-point phonons with their ground state (24 atoms, 160 k-points): 11 min on 16 vCPUs (AMD EPYC).", "pydefect, finite-size charge corrections, 71 runs: 2 to 5 s each on 4 vCPUs, summing to 3.2 min.", "Its runs, timed or not, include those on the perfect crystal, and any on an element, but not those behind its hull of competing phases."]}}